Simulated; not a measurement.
{"formula": "Ce2ScI6", "space_group": "C2/m", "property": "magnetic ground state among collinear orders", "method": {"name": "r²SCAN+rVV10", "program": "dft", "known_error": "On compounds of Ce, Yb and the actinides in our tests, it told rightly whether a magnet has a net moment or is an antiferromagnet in 29 of 41, and gave moments to 30 of 43 that have no magnetic order. Its competing phases and elements may have used any of our builds. Put on one zero, their energies agreed within 0.13 meV per atom in nine of ten, but about one magnetic run in fifty ended in another state."}, "notes": ["The moments are spins alone, and a site's is that within a sphere whose radius is about 0.4 of its atom's shortest bond.", "The values with spin–orbit coupling rest on a further run, with no atom moved and the spins started along c. All the others leave it out. A small change in Ce's spin doesn't show that the coupling matters little.", "r²SCAN leaves the 4f electron of trivalent Ce at the Fermi level, which can make an insulator a metal. A partly filled 4f shell has several states in r²SCAN, and a calculation can end in one that is up to 0.1 eV per atom above the lowest.", "Beside the open 4f shell of trivalent Ce, Eu or Yb, the gap in r²SCAN+rVV10 usually opens at the 4f levels, and was 4 to 8 times too narrow in our tests on five oxides.", "The moment on Ce is the spin alone, without the orbital moment, which opposes the spin and is usually larger."], "caution": "Some of these results are doubtful; see the notes after them.", "structure": {"cell": {"a": 16.734, "b": 4.195, "c": 10.487, "beta": 108.58}, "sites": [["Ce", "4i", 0.3184, 0, 0.644], ["Sc", "2a", 0, 0, 0], ["I", "4i", 0.0256, 0, 0.2937], ["I", "4i", 0.324, 0, 0.3386], ["I", "4i", 0.369, 0, 0.9729]], "relaxed_in": "r²SCAN+rVV10", "starting_structure": "a calculated one from the Alexandria database"}, "values": {"magnetic_order": "ferromagnetic", "kind_of_order_is_decided_in_this_method": true, "net_moment_μB_per_formula_unit": 5.0, "magnetisation_T": 0.17, "site_moments_μB": {"Ce": 1.51, "Sc": 0.61}, "with_spin_orbit": {"sizes_of_spin_moments_μB": {"Ce": 1.49, "Sc": 0.61}, "net_spin_moment_μB_per_formula_unit": 4.98}, "without_it_on_the_same_k_points": {"sizes_of_spin_moments_μB": {"Ce": 1.51, "Sc": 0.61}, "net_spin_moment_μB_per_formula_unit": 5.0}, "list_of_orders_from_another_structure_or_filling": [{"order": "parallel spins", "energy_meV_per_magnetic_atom": 0}, {"order": "spins opposed in all of the Sc–Sc pairs at 4.17 Å, half of the Ce–Ce pairs at 3.74 Å, half of the Ce–Sc pairs at 4.51 Å and none at 7.11 Å (0.5 μB on Sc)", "energy_meV_per_magnetic_atom": 2.6}, {"order": "spins opposed in none of the Sc–Sc pairs at 4.17 Å, none of the Ce–Ce pairs at 3.74 Å, half of the Ce–Sc pairs at 4.51 Å and half at 7.11 Å", "energy_meV_per_magnetic_atom": 6.0}]}, "ground_state": {"method": "r²SCAN+rVV10", "program": "dft", "energy_above_hull_meV_per_atom": 41}, "notes_on_the_results": {"notes": ["By their coarse meshes of k-points, the list's energies can be several meV off.", "The runs in the list of orders had another structure, spin state or filling of the orbitals than the ground state, so their energies don't measure the coupling of its spins.", "This is the lowest state found from 20 collinear starts. The list's distances and energies, per Ce or Sc atom, are from rougher runs with fewer k-points, on the structure to which parallel spins first relaxed. With the two compared states relaxed and with the full k-points, the best other state lies 43 meV per Ce or Sc atom higher. The list leaves out further states, from +9.7 up.", "Parallel spins gain 53 meV per Ce or Sc atom by a distortion that changes the crystal's symmetry, to which an opposed order led. Much of that gain may come from another filling of the f orbitals, and not from the atoms' moves.", "A distortion to a lower symmetry strains the crystal by up to 0.6% and shifts atoms by up to 0.02 Å, which is averaged out in the structure that is given.", "Another order, which lay 6.0 meV per Ce or Sc atom above parallel spins in the rougher runs, has no final run on this state's structure. So their lead may be smaller."]}}